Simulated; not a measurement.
{"formula": "Cu2MoS4", "space_group": "P-42m", "property": "Seebeck coefficient against doping and temperature", "of": {"carriers": "holes"}, "method": {"name": "Boltzmann equation at a constant relaxation time, on r²SCAN's bands with spin–orbit coupling and without rVV10", "program": "The DFT code and BoltzTraP2 26.3.1", "known_error": "In our only tests with gaps over 1 eV in r²SCAN, on three oxides and TiCoSb, whose gaps reach 2.2 eV, it fell short of all 14 measured coefficients, typically by a third."}, "notes": ["BoltzTraP2 interpolated the bands from 131 k-points that symmetry leaves distinct, and misses further points near the edges by about 1 meV.", "Each mass is that of one parabolic band with as many holes and the same conductivity or Seebeck coefficient. Those are of the holes alone, and count the undoped crystal's own among them.", "The values without an axis are for grains of all orientations side by side.", "While one sign of carrier conducts, the coefficient depends on how the relaxation time changes with energy, and not on its length. The second set of values has scattering in proportion to the density of states, which in doped crystals missed measurements by more, nearly always falling short, and sometimes had the wrong sign.", "Doping only moves the Fermi level in the static crystal's bands, which is crude at 10²¹ per cm³. Phonon drag and polarons are left out, and whether the crystal can be so doped or so heated isn't calculated.", "The remaining notes are on the crystal's structure and ground state.", "r²SCAN+rVV10 puts Cu's and Ag's filled d levels too high, so such a compound's gap is typically 0.6 to 1.1 eV too narrow, and can close."], "caution": "Some of these results are doubtful; see the notes after them.", "values": {"net_doping_per_cm3": [1e+18, 1e+19, 1e+20, 1e+21], "seebeck_coefficient_microvolt_per_K": {"300 K": [595, 399, 220, 91], "600 K": [716, 518, 324, 149], "900 K": [643, 572, 376, 188]}, "seebeck_coefficient_with_scattering_by_density_of_states_microvolt_per_K": {"300 K": [491, 297, 130, 46], "600 K": [619, 422, 232, 88], "900 K": [573, 490, 297, 124]}, "seebeck_coefficient_by_axis_microvolt_per_K": {"a": {"300 K": [610, 415, 235, 96], "600 K": [728, 530, 335, 154], "900 K": [680, 580, 384, 194]}, "c": {"300 K": [571, 375, 193, 79], "600 K": [689, 492, 299, 134], "900 K": [554, 549, 356, 172]}}, "conductivity_over_relaxation_time_1e18_per_ohm_m_s": {"300 K": [0.023, 0.23, 2.2, 21], "600 K": [0.021, 0.2, 2.0, 19], "900 K": [0.021, 0.18, 1.8, 16]}, "conductivity_over_relaxation_time_by_axis_1e18_per_ohm_m_s": {"a": {"300 K": [0.021, 0.21, 2.1, 23], "600 K": [0.021, 0.21, 2.1, 21], "900 K": [0.022, 0.19, 1.9, 18]}, "c": {"300 K": [0.027, 0.27, 2.5, 17], "600 K": [0.019, 0.19, 1.9, 15], "900 K": [0.019, 0.15, 1.5, 13]}}, "undoped_seebeck_coefficient_microvolt_per_K": {"600 K": 110, "900 K": 127}, "undoped_seebeck_coefficient_with_scattering_by_density_of_states_microvolt_per_K": {"600 K": 117, "900 K": 118}, "undoped_seebeck_coefficient_by_axis_microvolt_per_K": {"a": {"600 K": 266, "900 K": 253}, "c": {"600 K": -137, "900 K": -98}}, "undoped_conductivity_over_relaxation_time_1e18_per_ohm_m_s": {"600 K": 0.00013, "900 K": 0.011}, "undoped_conductivity_over_relaxation_time_by_axis_1e18_per_ohm_m_s": {"a": {"600 K": 0.00012, "900 K": 0.01}, "c": {"600 K": 0.00016, "900 K": 0.012}}, "undoped_carriers_of_each_sign_per_cm3": {"600 K": 3600000000000000.0, "900 K": 3.5e+17}, "fermi_level_below_the_valence_band_top_eV": {"300 K": [-0.1, -0.04, 0.03, 0.14], "600 K": [-0.28, -0.16, -0.04, 0.12], "900 K": [-0.48, -0.31, -0.13, 0.08]}, "conductivity_mass_in_electron_masses": {"300 K": [1.2, 1.2, 1.3, 1.4], "600 K": [1.4, 1.4, 1.4, 1.5], "900 K": [1.6, 1.6, 1.6, 1.7]}, "seebeck_mass_in_electron_masses": {"300 K": [2.2, 2.2, 2.4, 3.2], "600 K": [2.8, 2.8, 2.9, 3.0], "900 K": [2.9, 2.9, 2.9, 2.9]}, "highest_power_factor_over_relaxation_time_1e10_W_per_m_K2_s": {"300 K": 18, "600 K": 41, "900 K": 57}, "doping_at_that_power_factor_per_cm3": {"300 K": 7e+20, "600 K": 1e+21, "900 K": 1e+21}, "seebeck_coefficient_at_that_power_factor_microvolt_per_K": {"300 K": 107, "600 K": 151, "900 K": 188}, "gap_of_these_bands_eV": 1.16}, "structure": {"cell": {"a": 5.36, "c": 5.166}, "sites": [["Cu", "2e", 0.5, 0, 0], ["Mo", "1a", 0, 0, 0], ["S", "4n", 0.2404, 0.2404, 0.2494]], "relaxed_in": "r²SCAN+rVV10", "starting_structure": "a calculated one from the Alexandria database"}, "ground_state": {"method": "r²SCAN+rVV10", "program": "dft", "energy_above_hull_meV_per_atom": 75, "magnetic_order": "none"}, "notes_on_the_results": {"notes": ["The undoped crystal's own electrons and holes change the coefficient by 10 μV/K or more up to 10¹⁸ per cm³ at 900 K, and the second set's often at heavier doping and lower temperature too. Those values hang on the gap, and on giving electrons and holes the same relaxation time. r²SCAN usually makes a gap too narrow. HSE06 gives these bands a gap of 1.82 eV.", "The bands have a gap of 1.16 eV, against a gap of 1.17 eV without spin–orbit coupling.", "Within 0.3 eV of their top, the valence bands have maxima at A (one valley), at A (one valley, 0.02 eV lower) and at A (one valley, 0.09 eV lower). Valleys with a barrier of under 15 meV between them count as one.", "The undoped values hang on the gap, and the coefficient above all on the assumption that electrons and holes have the same relaxation time. At 600 K they hold only for a perfect crystal, since a real one's defects can outnumber so few carriers. At 600 K the coefficient can be tens of μV/K off, since the sums count no state over 18 kT from the Fermi level. At 300 K the gap is too wide for the sums to give them.", "The highest power factor is sought among the dopings of 10¹⁷ to 10²¹ per cm³ that give the coefficient the carriers' own sign, and leave the Fermi level within 0.5 eV of the gap. At 900 K it is still rising at one of those limits.", "The remaining notes are on the crystal's structure and ground state.", "Another structure of this formula, one built by analogy with a form of Cu₂WS₄, in space group I-42m, lies 7 meV per atom below the crystal."]}, "run_times": {"this_property": ["r²SCAN single point, 2 runs (7 atoms): 6 s (54 k-points) and 12 s (250 k-points) on 4 vCPUs (AMD EPYC).", "r²SCAN single point with band energies, 2 runs (7 atoms, 54 k-points): 8 s (bands at 62 k-points) and 10 s (bands at 24 k-points) on 4 vCPUs (AMD EPYC).", "r²SCAN+SOC single point with band energies, 2 runs (7 atoms, 54 k-points): 6 s (bands at 36 k-points) and 28 s (bands at 119 k-points) on 16 vCPUs.", "r²SCAN+SOC single point with band energies (7 atoms, 54 k-points, bands at 16 k-points): 16 s on 4 vCPUs (Intel Xeon).", "BoltzTraP2, band interpolation and Boltzmann transport (7 atoms, 14 bands, 131 irreducible k-points): 8 s on 4 vCPUs (AMD EPYC).", "BoltzTraP2, band interpolation and search for valleys (7 atoms, 14 bands, 131 irreducible k-points): 3 s on 4 vCPUs (AMD EPYC).", "Together these used 13 vCPU-minutes."]}}